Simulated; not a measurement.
{"formula": "LaGaO3", "space_group": "Pnma", "property": "Seebeck coefficient against doping and temperature", "of": {"carriers": "holes"}, "method": {"name": "Boltzmann equation at a constant relaxation time, on r²SCAN's bands with spin–orbit coupling", "program": "The DFT code and BoltzTraP2 26.3.1"}, "notes": ["BoltzTraP2 interpolated the bands from 287 k-points that symmetry leaves distinct, and misses further points near the edges by about 3 meV.", "Each mass is that of one parabolic band with as many holes and the same conductivity or Seebeck coefficient.", "The values without an axis are for grains of all orientations side by side.", "While one sign of carrier conducts, the coefficient depends on how the relaxation time changes with energy, and not on its length. The second set of values has scattering in proportion to the density of states, which in doped crystals missed measurements by more, nearly always falling short, and sometimes had the wrong sign.", "Doping only moves the Fermi level in the static crystal's bands, which is crude at 10²¹ per cm³. Phonon drag and polarons are left out, and whether the crystal can be so doped or so heated isn't calculated.", "The remaining notes are on the crystal's structure and ground state.", "The gap in r²SCAN is typically 20 to 30% too narrow, by our tests."], "caution": "Some of these results are doubtful; see the notes after them.", "structure": {"cell": {"a": 5.501, "b": 7.782, "c": 5.523}, "sites": [["La", "4c", 0.0203, 0.25, 0.4947], ["Ga", "4a", 0, 0, 0], ["O", "4c", -0.0086, 0.25, 0.9307], ["O", "8d", 0.2262, 0.5371, 0.7267]], "relaxed_in": "r²SCAN", "starting_structure": "a measured one from the Crystallography Open Database"}, "values": {"net_doping_per_cm3": [1e+18, 1e+19, 1e+20, 1e+21], "seebeck_coefficient_microvolt_per_K": {"300 K": [767, 569, 373, 189], "600 K": [839, 641, 443, 246], "900 K": [876, 677, 479, 281]}, "seebeck_coefficient_with_scattering_by_density_of_states_microvolt_per_K": {"300 K": [640, 443, 254, 116], "600 K": [776, 578, 381, 196], "900 K": [834, 636, 438, 245]}, "seebeck_coefficient_by_axis_microvolt_per_K": {"a": {"300 K": [782, 584, 388, 197], "600 K": [847, 649, 450, 252], "900 K": [881, 683, 485, 286]}, "b": {"300 K": [760, 563, 368, 186], "600 K": [839, 640, 442, 246], "900 K": [877, 679, 480, 283]}, "c": {"300 K": [755, 557, 362, 182], "600 K": [830, 632, 434, 237], "900 K": [866, 668, 469, 271]}}, "conductivity_over_relaxation_time_1e18_per_ohm_m_s": {"300 K": [0.013, 0.13, 1.3, 13], "600 K": [0.01, 0.1, 1.0, 9.7], "900 K": [0.008, 0.08, 0.8, 7.8]}, "conductivity_over_relaxation_time_by_axis_1e18_per_ohm_m_s": {"a": {"300 K": [0.015, 0.15, 1.5, 15], "600 K": [0.012, 0.12, 1.2, 12], "900 K": [0.01, 0.1, 1.0, 9.7]}, "b": {"300 K": [0.012, 0.12, 1.2, 11], "600 K": [0.0088, 0.088, 0.87, 8.4], "900 K": [0.007, 0.07, 0.7, 6.7]}, "c": {"300 K": [0.013, 0.13, 1.3, 12], "600 K": [0.0094, 0.094, 0.93, 8.8], "900 K": [0.0071, 0.071, 0.71, 6.8]}}, "fermi_level_below_the_valence_band_top_eV": {"300 K": [-0.15, -0.09, -0.03, 0.04], "600 K": [-0.38, -0.26, -0.14, -0.01], "900 K": [-0.62, -0.44, -0.27, -0.08]}, "conductivity_mass_in_electron_masses": {"300 K": [2.2, 2.2, 2.2, 2.2], "600 K": [2.8, 2.8, 2.8, 2.9], "900 K": [3.5, 3.5, 3.5, 3.6]}, "seebeck_mass_in_electron_masses": {"300 K": [8.3, 8.3, 8.4, 8.7], "600 K": [7.3, 7.3, 7.3, 7.1], "900 K": [6.4, 6.4, 6.4, 6.3]}, "highest_power_factor_over_relaxation_time_1e10_W_per_m_K2_s": {"300 K": 45, "600 K": 59, "900 K": 61}, "doping_at_that_power_factor_per_cm3": {"300 K": 1e+21, "600 K": 1e+21, "900 K": 1e+21}, "seebeck_coefficient_at_that_power_factor_microvolt_per_K": {"300 K": 189, "600 K": 246, "900 K": 281}, "gap_of_these_bands_eV": 4.39}, "ground_state": {"method": "r²SCAN", "program": "dft", "energy_above_hull_meV_per_atom": 0, "magnetic_order": "none"}, "notes_on_the_results": {"notes": ["The bands have a gap of 4.39 eV, against a gap of 4.39 eV without spin–orbit coupling. r²SCAN puts empty f bands too low and filled ones too high, so these results would be unreliable if the narrow f bands of La lay near a band edge, which this calculation doesn't tell.", "Within 0.3 eV of their top, the valence bands have maxima at the zone-boundary point k = (0.5, 0, 0.5) (one valley, shared by 2 bands), at the zone-boundary point k = (0, 0, 0.5) (one valley, shared by 2 bands, 0.04 eV lower), at Γ (one valley, 0.12 eV lower), at the zone-boundary point k = (0.5, 0, 0) (one valley, 0.16 eV lower) and further off at other points. Here k is in the reciprocal axes of the conventional cell. Valleys with a barrier of under 15 meV between them count as one.", "The highest power factor is sought among the dopings of 10¹⁷ to 10²¹ per cm³ that give the coefficient the carriers' own sign, and leave the Fermi level within 0.5 eV of the gap. At 300, 600 and 900 K it is still rising at one of those limits."], "on_the_method": {"known_error": "In our only tests with gaps over 1 eV in r²SCAN, on three oxides and TiCoSb, whose gaps reach 2.2 eV, it fell short of all 14 measured coefficients, typically by a third."}}, "run_times": {"this_property": ["r²SCAN+SOC single point with band energies (20 atoms, 36 k-points, bands at 36 k-points): 4 s on one H100 GPU.", "r²SCAN+SOC single point with band energies, 2 runs (20 atoms, 36 k-points): 32 s (bands at 112 k-points) and 2.3 min (bands at 179 k-points) on 16 vCPUs (AMD EPYC).", "BoltzTraP2, band interpolation and Boltzmann transport (20 atoms, 29 bands, 287 irreducible k-points): 7 s on 4 vCPUs (AMD EPYC).", "BoltzTraP2, band interpolation and search for valleys (20 atoms, 29 bands, 287 irreducible k-points): 4 s on 4 vCPUs (AMD EPYC).", "Together these used 46 vCPU-minutes and 4 s of an H100."]}}